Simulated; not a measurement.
{"formula": "TaVCr4", "space_group": "F-43m", "property": "Bader charges", "method": {"name": "r²SCAN, with Bader's analysis of the density", "program": "our DFT code", "known_error": "In our tests on over 100 crystals, our DFT code's and VASP's mean charges of an element differed by 0.01 e in the median, and by about 0.3 e at most, in perchlorates, where our DFT code's match a calculation with all the electrons."}, "notes": ["A Bader charge is not an oxidation state: in a salt it's usually smaller, and in an alloy it also counts how the atoms share the space.", "Our own script averages the atoms' charges, and gives any maximum of the density on a bond between two like atoms of a non-metal or metalloid to those atoms.", "Electrons between the atoms, as in an electride, count as an atom's unless the density has a maximum there.", "The values leave out spin–orbit coupling.", "The remaining notes are on the crystal's structure and ground state.", "r²SCAN puts the magnetic metals Cr, Fe and Co too low in energy beside many of their compounds, so one that has been made can seem unstable, most of all where that element is among its competing phases."], "values": {"mean_charges_e": {"Ta": 0.67, "V": 0.89, "Cr": -0.39}, "mean_basin_volumes_Å3": {"Ta": 15.5, "V": 11.0, "Cr": 12.9}}, "structure": {"cell": {"a": 6.784}, "sites": [["Ta", "4a", 0, 0, 0], ["V", "4c", 0.25, 0.25, 0.25], ["Cr", "16e", 0.6247, 0.6247, 0.6247]], "relaxed_in": "r²SCAN", "starting_structure": "a calculated one from the Alexandria database"}, "ground_state": {"method": "r²SCAN", "program": "our DFT code", "energy_above_hull_meV_per_atom": 205, "magnetic_order": "none"}, "run_times": {"this_property": ["Our DFT code, r²SCAN single point with Bader charges (6 atoms, 11×11×11 k-mesh): 29 s on 4 vCPUs (Intel Xeon)."]}}